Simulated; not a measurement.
{"formula": "AgAu2Bi", "space_group": "P4/mmm", "property": "orbital make-up of the electronic states", "method": {"name": "r²SCAN, with Löwdin's projections of the states", "program": "our DFT code", "known_error": "In our tests on 61 crystals, our DFT code and VASP agreed within 0.05 eV on a centre and 1 point on a share nine times in ten, but another choice of orbitals often changes a share by 10 to 60% of itself, and typically moves a centre by 0.1 eV, or by 0.3 for an early metal's d and 0.7 for a metal's p."}, "notes": ["Our DFT code projects the states on free atoms' orbitals, made orthogonal by Löwdin's method, and our own script averages over energy, so counts and shares are approximate.", "A shell's centre is the mean energy of the middle 80% of its filled states, over all its element's atoms, and its marks are the means around their 10% and 90% points. Its count includes its share of the bonds, so a formally empty shell has one too.", "Energies are from the Fermi level, and states are counted down to −12 eV, or −17 for Bi 6s and Bi 6p. A shell may have gaps between its marks, so its centre is a mean and needn't be a level. Weight in a distant band can pull a mark far out, and the centre too.", "Densities of states are of both spins, and are converged to about 5%, except beside narrow peaks and in dips. Those at the Fermi level are averaged over about 0.1 eV, so beside a steep edge they take in its tail.", "The rest of the states lies in shells that aren't named, such as most elements' outer s, or in no orbital, as between the atoms. Most metals' empty p shells aren't projected on, so their neighbours' counts and shares take in part of that weight.", "These states are calculated without spin–orbit coupling, which would split Au 5d and Bi 6p."], "structure": {"cell": {"a": 3.638, "c": 6.213}, "sites": [["Ag", "1a", 0, 0, 0], ["Au", "2h", 0.5, 0.5, 0.226], ["Bi", "1b", 0, 0, 0.5]], "relaxed_in": "r²SCAN", "starting_structure": "a calculated one from the Alexandria database"}, "values": {"filled_shells": {"Ag 4d": {"electrons_per_atom": 9.9, "centre_eV": -4.78, "lower_mark_eV": -6.1, "upper_mark_eV": -3.4}, "Au 5d": {"electrons_per_atom": 9.7, "centre_eV": -4.56, "lower_mark_eV": -6.0, "upper_mark_eV": -3.2}, "Bi 6s": {"electrons_per_atom": 1.9, "centre_eV": -11.17, "lower_mark_eV": -12.9, "upper_mark_eV": -3.7}, "Bi 6p": {"electrons_per_atom": 3.3, "centre_eV": -3.91, "lower_mark_eV": -6.9, "upper_mark_eV": -0.6}}, "states_at_the_fermi_level_per_eV_per_atom": 0.36, "mean_states_per_eV_per_atom_in_ranges_from_the_fermi_level": {"−1.5 to 0 eV": 0.29, "−0.3 to 0 eV": 0.33, "0 to 0.3 eV": 0.37, "0 to 1.5 eV": 0.36}, "shares_at_the_fermi_level_percent": {"Bi 6p": 49, "Au 5d": 13, "Ag 4d": 4, "Bi 6s": 1, "the rest": 33}, "states_at_the_fermi_level_per_eV_per_atom_of_its_element": {"Ag 4d": 0.061, "Au 5d": 0.096, "Bi 6s": 0.022, "Bi 6p": 0.71}}, "ground_state": {"method": "r²SCAN", "program": "our DFT code", "energy_above_hull_meV_per_atom": 116, "magnetic_order": "none"}, "notes_on_the_results": {"notes": ["Within 1.5 eV of the Fermi level the density of states, per eV and atom and averaged over about 0.1 eV, is highest (0.40) at +0.50 eV. Within 1.5 eV of the Fermi level it is lowest (0.22) at −0.50 eV."]}, "run_times": {"this_property": ["Our DFT code, r²SCAN single point with density of states (4 atoms, 600 k-points, 3,564-point k-mesh for the density of states): 17 s on 4 vCPUs (AMD EPYC)."]}}